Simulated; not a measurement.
{"material": "amorphous SiO₂/largely crystalline HfO₂ with an oxide layer of 50% Al and 50% Ca", "family": "dipole layers between amorphous silica and largely crystalline hafnia", "design": {"dopant": "Ca", "codopant": "Al", "share": 50}, "added_cations_1e14_per_cm2": {"Al": 3.63, "Ca": 3.63}, "method": "Learned potentials made this structure. NEP89 quenched the two films, and PET-MAD relaxed them, and then, with every mass set to 25 u, melted the middle of the stack at 5000 K, held it at 3200 K for 4.5 ps, cooled it to 1400 K in 9 ps and then to 100 K, and relaxed it. r²SCAN at 500 eV (PAW, Γ point, dipole correction) then relaxed it for up to 12 steps, towards 0.12 eV/Å. Atoms tagged 0 stayed where the potentials put them, and those tagged 2 moved as one body. The undoped stacks' and crystalline oxides' values were calculated beforehand in the DFT code, with the same PAW files. A threshold shift is the vacuum step of a blank, which is the same stack with a layer of HfO₂, less this stack's.", "check_against_measurements": "This method missed its check: for six elements, differences between mean shifts were 0.32 V off, where 0.25 was allowed and predicting no change gives 0.44. That supports a large change's direction, and not its size. The other quantities are unchecked. Measured with Al alone, in other stacks: +40 mV for each 10¹⁴/cm² (Suarez-Segovia et al., IEEE Electron Device Letters), and +0.12 V for 0.56 nm of its oxide (Zheng et al., IEEE Transactions on Electron Devices, 2022). No measured shift was compared for Ca.", "limits": "There is no silicon channel, gate metal or fixed charge, and the layer was put at the interface by hand. The potentials have no explicit long-range electrostatics. PET-MAD's energies favour large dipoles more than r²SCAN's do, so it probably exaggerates differences between layers. The slab's free faces can set its gap. The melt's height is fixed by an assumed volume for each oxide, which the added thickness mostly repeats.", "note": "This is one small glass. Its step scatters from glass to glass by 0.6 to 1.2 V, depending on the layer, so only the mean of many is a prediction. A state's shares are as the DFT code divides it among the atoms, and another division would give other shares.", "zero_of_the_shifts": "The blank only adds HfO₂ to HfO₂, which should shift nothing, yet its vacuum step lies 0.26 ± 0.05 V from that of the stack with no layer, for an unknown cause. So the zero of these shifts is unsure by about that much, and those from the blank were mostly more negative than the measured ones.", "threshold_shift_of_all_cells_V": {"mean": -0.407, "standard_error": 0.08, "cells": 128, "mean_from_the_stack_with_no_layer": -0.143}, "r2SCAN": {"vacuum_step_hafnia_less_silica_eV": 1.302, "slab_gap_eV": 3.054, "highest_filled_state_shares": {"O": 0.94, "Si": 0.0, "Hf": 0.06, "Al": 0.0, "Ca": 0.0}, "lowest_empty_state_shares": {"O": 0.68, "Si": 0.31, "Hf": 0.0, "Al": 0.0, "Ca": 0.01}, "threshold_shift_V": -2.992, "largest_force_left_eV_per_angstrom": 0.413, "dopants": {"Al": {"effective_coordination_number": 3.99, "oxygen_bond_angstrom": 1.771, "share_of_its_oxygens_on_Si": 0.29, "share_of_its_oxygens_on_Hf": 0.79}, "Ca": {"effective_coordination_number": 5.8, "oxygen_bond_angstrom": 2.405, "share_of_its_oxygens_on_Si": 0.6, "share_of_its_oxygens_on_Hf": 0.4}}, "Si_O_Si_bridges": 43, "oxygens_on_one_Si": 10, "O_O_bonds": 0}, "structure_from_the_learned_potentials": {"cell_angstrom": [10.5, 10.5, 29.0], "elements": "O O O O O O O O O Si O O Si Si O Si Si Si O O O O O O O Si O O O O O Si O O O O O O O O O O Si Si Si O Si O O O Si O O O Si Si O O Si Si Si O Si O Si Si O O Si O Si Si O Hf O O O O O O O Hf Hf O O O Hf Hf O Hf O O O Hf Hf O Hf O O O Hf O O O O O O Hf O O O O Hf O O Hf O Hf Hf O O O O Hf O Hf O O O O O Hf O Hf Hf O Hf Hf O Hf O Hf O O O O O Al Ca O Ca O Al O O O Ca Al O O Ca Al", "tags": "100100010010101110101101110110001101111000110010000000101110111110110000222121121221112121122211111112121211212221111122122112111222221221222122111111111111111111", "positions_angstrom": [[1.017, 2.098, 13.553], [7.977, 2.748, 7.108], [0.426, 9.484, 7.69], [1.977, 7.91, 11.686], [2.584, 2.646, 5.98], [4.185, 0.449, 6.442], [9.515, 9.741, 5.504], [1.738, 5.741, 10.206], [2.039, 4.202, 8.007], [7.746, 1.691, 8.303], [10.38, 9.338, 12.259], [6.371, 1.012, 7.847], [2.307, 0.872, 9.729], [0.568, 9.525, 6.064], [1.847, 7.414, 14.638], [5.307, 5.025, 9.95], [1.46, 6.34, 11.684], [9.56, 9.828, 8.478], [6.389, 10.371, 10.3], [1.297, 8.131, 5.566], [8.2, 6.378, 10.282], [3.905, 0.646, 9.939], [8.597, 4.931, 5.866], [7.854, 8.305, 11.701], [7.569, 2.139, 9.85], [2.118, 1.64, 12.498], [0.085, 3.268, 6.478], [9.826, 4.26, 13.554], [5.792, 6.249, 11.016], [8.351, 9.051, 7.722], [9.152, 0.88, 8.308], [5.559, 10.349, 7.1], [1.775, 1.909, 10.859], [10.485, 7.034, 16.952], [2.138, 6.81, 7.742], [1.498, 9.987, 10.119], [9.317, 9.273, 9.942], [6.085, 1.871, 12.045], [2.433, 5.661, 12.834], [9.245, 4.48, 8.45], [2.243, 1.184, 8.133], [7.773, 6.522, 7.818], [9.478, 5.772, 13.276], [7.109, 6.81, 11.982], [9.147, 3.828, 6.942], [1.614, 5.299, 5.684], [4.936, 3.044, 12.23], [8.038, 7.598, 5.481], [1.598, 0.23, 5.731], [6.657, 4.666, 9.077], [1.607, 3.85, 6.488], [4.051, 5.562, 9.0], [10.165, 6.702, 6.846], [6.602, 9.758, 5.96], [7.085, 1.152, 11.058], [1.216, 6.734, 6.407], [3.577, 2.28, 12.666], [6.194, 7.48, 13.216], [4.869, 9.875, 9.912], [2.69, 1.112, 6.563], [2.463, 5.907, 14.526], [4.051, 6.177, 14.895], [8.957, 9.466, 11.536], [4.558, 8.602, 10.739], [1.396, 9.432, 11.663], [8.066, 5.465, 8.998], [4.753, 3.744, 10.736], [8.349, 0.439, 11.795], [8.619, 6.443, 6.445], [5.19, 9.317, 8.331], [2.451, 5.576, 8.755], [8.099, 9.102, 6.111], [5.645, 3.898, 21.702], [4.175, 7.398, 23.089], [2.88, 2.151, 23.464], [1.364, 6.124, 19.471], [5.322, 9.148, 23.515], [6.837, 5.422, 19.915], [9.893, 4.398, 16.371], [8.175, 3.899, 21.512], [9.624, 6.796, 14.52], [6.762, 5.648, 21.993], [1.511, 2.151, 21.989], [0.266, 9.552, 15.562], [4.012, 5.631, 19.765], [5.364, 4.12, 13.269], [1.512, 9.15, 21.987], [1.033, 5.296, 17.565], [0.073, 2.148, 23.516], [3.138, 0.104, 19.427], [1.972, 0.218, 17.733], [2.88, 9.153, 23.462], [2.879, 5.654, 23.463], [4.175, 0.398, 23.092], [8.255, 4.04, 19.381], [7.911, 9.212, 14.933], [3.312, 2.423, 17.119], [7.138, 6.365, 15.509], [2.871, 1.284, 15.565], [6.897, 9.398, 19.794], [8.581, 5.984, 16.818], [2.925, 7.4, 21.505], [1.785, 8.996, 19.876], [5.32, 5.647, 23.515], [7.33, 0.011, 17.417], [8.13, 5.651, 23.468], [1.627, 3.312, 17.79], [8.802, 0.098, 15.937], [0.395, 3.9, 21.703], [7.286, 4.495, 17.579], [0.396, 7.4, 21.702], [0.074, 9.15, 23.515], [9.426, 7.399, 23.095], [0.142, 1.407, 16.393], [6.928, 2.282, 19.862], [5.382, 4.99, 18.599], [4.311, 8.959, 18.867], [0.426, 1.469, 18.485], [4.174, 3.897, 23.093], [8.175, 0.4, 21.51], [1.71, 1.708, 19.91], [8.131, 2.151, 23.47], [8.177, 7.398, 21.51], [10.251, 2.965, 14.943], [4.571, 3.943, 17.003], [6.762, 2.15, 21.995], [4.262, 1.459, 18.512], [9.743, 10.322, 18.789], [9.208, 2.353, 18.842], [2.925, 0.4, 21.506], [5.647, 0.4, 21.703], [9.428, 0.398, 23.093], [0.396, 0.4, 21.699], [1.51, 5.651, 21.989], [6.293, 8.697, 17.991], [5.322, 2.148, 23.519], [6.763, 9.149, 21.992], [7.94, 0.602, 19.346], [5.649, 7.398, 21.701], [9.425, 3.899, 23.096], [8.131, 9.152, 23.467], [3.026, 7.288, 19.362], [2.922, 3.9, 21.508], [0.072, 5.65, 23.517], [1.775, 4.812, 15.454], [5.341, 8.482, 15.934], [9.587, 5.372, 18.726], [6.707, 7.945, 14.848], [9.901, 7.751, 19.357], [7.955, 5.71, 12.754], [5.947, 4.506, 15.238], [7.966, 7.638, 17.889], [4.206, 7.15, 16.386], [2.244, 10.461, 12.577], [5.35, 6.742, 17.705], [8.631, 1.768, 14.932], [7.008, 8.14, 9.433], [1.505, 0.287, 16.008], [10.422, 6.306, 12.052], [2.724, 6.811, 17.33], [4.157, 7.403, 12.534], [0.311, 7.79, 15.376]]}, "structure_after_r2SCAN": {"cell_angstrom": [10.5, 10.5, 29.0], "elements": "O O O O O O O O O Si O O Si Si O Si Si Si O O O O O O O Si O O O O O Si O O O O O O O O O O Si Si Si O Si O O O Si O O O Si Si O O Si Si Si O Si O Si Si O O Si O Si Si O Hf O O O O O O O Hf Hf O O O Hf Hf O Hf O O O Hf Hf O Hf O O O Hf O O O O O O Hf O O O O Hf O O Hf O Hf Hf O O O O Hf O Hf O O O O O Hf O Hf Hf O Hf Hf O Hf O Hf O O O O O Al Ca O Ca O Al O O O Ca Al O O Ca Al", "tags": "100100010010101110101101110110001101111000110010000000101110111110110000222121121221112121122211111112121211212221111122122112111222221221222122111111111111111111", "positions_angstrom": [[1.066, 2.009, 13.407], [7.977, 2.748, 7.108], [0.426, 9.484, 7.69], [1.961, 7.779, 11.713], [2.584, 2.646, 5.98], [4.185, 0.449, 6.442], [9.515, 9.741, 5.504], [1.716, 5.698, 10.175], [2.039, 4.202, 8.007], [7.746, 1.691, 8.303], [10.434, 9.292, 12.219], [6.371, 1.012, 7.847], [2.36, 0.79, 9.701], [0.568, 9.525, 6.064], [2.101, 7.162, 14.483], [5.323, 5.067, 9.984], [1.624, 6.154, 11.724], [9.56, 9.828, 8.478], [6.478, 10.335, 10.223], [1.297, 8.131, 5.566], [8.298, 6.396, 10.246], [3.968, 0.645, 9.886], [8.597, 4.931, 5.866], [7.852, 8.329, 11.669], [7.59, 2.15, 9.845], [2.21, 1.536, 12.426], [0.085, 3.268, 6.478], [9.331, 3.896, 13.773], [5.878, 6.312, 10.957], [8.351, 9.051, 7.722], [9.152, 0.88, 8.308], [5.559, 10.349, 7.1], [1.811, 1.813, 10.816], [10.908, 6.61, 16.916], [2.138, 6.81, 7.742], [1.6, 9.871, 10.074], [9.356, 9.256, 9.932], [6.079, 1.743, 11.987], [2.789, 5.526, 12.681], [9.245, 4.48, 8.45], [2.243, 1.184, 8.133], [7.773, 6.522, 7.818], [9.537, 5.43, 13.361], [7.163, 6.804, 11.974], [9.147, 3.828, 6.942], [1.614, 5.299, 5.684], [5.025, 2.985, 12.28], [8.038, 7.598, 5.481], [1.598, 0.23, 5.731], [6.657, 4.666, 9.077], [1.607, 3.85, 6.488], [4.051, 5.562, 9.0], [10.165, 6.702, 6.846], [6.602, 9.758, 5.96], [7.138, 1.113, 11.02], [1.216, 6.734, 6.407], [3.633, 2.225, 12.618], [6.305, 7.376, 13.26], [4.922, 9.867, 9.927], [2.69, 1.112, 6.563], [2.797, 5.668, 14.383], [4.335, 6.035, 14.727], [8.999, 9.444, 11.526], [4.59, 8.682, 10.877], [1.452, 9.317, 11.619], [8.066, 5.465, 8.998], [4.836, 3.807, 10.844], [8.418, 0.435, 11.759], [8.619, 6.443, 6.445], [5.19, 9.317, 8.331], [2.451, 5.576, 8.755], [8.099, 9.102, 6.111], [6.093, 3.368, 21.578], [4.624, 6.868, 22.965], [3.328, 1.622, 23.34], [1.812, 5.614, 19.377], [5.77, 8.618, 23.391], [7.268, 4.882, 19.784], [10.339, 3.945, 16.362], [8.623, 3.37, 21.388], [9.881, 6.374, 14.627], [7.21, 5.118, 21.868], [1.959, 1.621, 21.865], [0.56, 9.17, 15.466], [4.425, 5.028, 19.594], [5.598, 3.842, 13.437], [1.96, 8.62, 21.863], [1.489, 4.888, 17.436], [0.521, 1.618, 23.392], [3.454, -0.398, 19.277], [2.269, -0.209, 17.586], [3.329, 8.623, 23.338], [3.327, 5.124, 23.339], [4.623, -0.132, 22.968], [8.708, 3.531, 19.28], [8.28, 8.741, 15.025], [3.808, 1.898, 16.869], [7.437, 5.868, 15.442], [3.256, 0.721, 15.345], [7.407, 8.884, 19.728], [8.963, 5.585, 16.738], [3.374, 6.87, 21.38], [2.177, 8.471, 19.732], [5.768, 5.118, 23.39], [7.516, -0.459, 17.4], [8.578, 5.121, 23.344], [2.16, 2.874, 17.588], [9.13, -0.332, 16.062], [0.843, 3.371, 21.578], [7.78, 3.96, 17.439], [0.844, 6.87, 21.578], [0.522, 8.62, 23.391], [9.874, 6.87, 22.97], [0.569, 1.098, 16.144], [7.325, 1.787, 19.643], [5.834, 4.43, 18.455], [4.727, 8.462, 18.848], [0.896, 1.258, 18.258], [4.622, 3.367, 22.968], [8.624, -0.13, 21.386], [2.118, 1.193, 19.754], [8.58, 1.622, 23.345], [8.625, 6.869, 21.386], [10.339, 2.583, 14.914], [5.122, 3.374, 16.785], [7.211, 1.62, 21.87], [4.623, 0.896, 18.287], [9.965, 10.144, 18.035], [9.838, 1.849, 19.298], [3.373, -0.13, 21.382], [6.095, -0.13, 21.578], [9.876, -0.132, 22.969], [0.845, -0.13, 21.574], [1.959, 5.121, 21.864], [6.665, 8.232, 17.989], [5.77, 1.619, 23.395], [7.211, 8.619, 21.868], [8.368, 0.145, 19.241], [6.097, 6.869, 21.577], [9.873, 3.369, 22.972], [8.579, 8.622, 23.343], [3.502, 6.747, 19.276], [3.371, 3.37, 21.384], [0.521, 5.12, 23.393], [2.094, 4.57, 15.281], [5.71, 8.049, 15.974], [10.014, 4.889, 18.647], [7.038, 7.511, 14.878], [10.318, 7.067, 19.376], [8.13, 5.757, 12.66], [6.853, 3.626, 15.164], [8.376, 7.163, 17.826], [4.662, 6.638, 16.331], [2.344, 10.346, 12.508], [5.762, 6.234, 17.67], [8.724, 1.442, 15.184], [7.03, 8.113, 9.443], [1.83, -0.141, 15.866], [10.678, 5.761, 12.246], [3.16, 6.309, 17.234], [4.163, 7.819, 12.941], [0.617, 7.422, 15.357]]}, "run_times": ["melt and quench of 2 cells with the learned potential PET-MAD, 64 runs (162 atoms): 1,917 to 4,628 s each on 4 vCPUs (AMD EPYC, Intel Xeon).", "r²SCAN relaxation, 128 runs (162 atoms): 103 to 1,247 s each on 16 vCPUs (AMD EPYC, Intel Xeon).", "HSE06 single point, 4 runs (162 atoms): 404 to 486 s each on 16 vCPUs (AMD EPYC)."]}